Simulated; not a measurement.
{"formula": "C15H12N4O4S", "space_group": "P-1", "property": "orbital make-up of the electronic states", "method": {"name": "r²SCAN+rVV10, with Löwdin's projections of the states", "program": "our DFT code", "known_error": "In our tests on 61 crystals, our DFT code and VASP agreed within 0.05 eV on a centre and 1 point on a share nine times in ten, but another choice of orbitals often changes a share by 10 to 60% of itself, and typically moves a centre by 0.1 eV, or by 0.3 for an early metal's d and 0.7 for a metal's p."}, "notes": ["Our DFT code projects the states on free atoms' orbitals, made orthogonal by Löwdin's method, and our own script averages over energy, so counts and shares are approximate.", "A shell's centre is the mean energy of the middle 80% of its filled states, over all its element's atoms, and its marks are the means around their 10% and 90% points. Its count includes its share of the bonds, so a formally empty shell has one too.", "Energies are from the valence-band top, and states are counted down to −12 eV. A shell may have gaps between its marks, so its centre is a mean and needn't be a level. Weight in a distant band can pull a mark far out, and the centre too.", "The shares of the highest filled and the lowest empty state are means over any states that are degenerate with them. Those within 0.3 eV can differ, since a flatter band nearby can outweigh that state.", "The rest of the states lies in shells that aren't named, such as most elements' outer s, or in no orbital, as between the atoms.", "The remaining notes are on the crystal's structure and ground state.", "In a crystal of molecules, the gap in r²SCAN+rVV10 was typically 35 to 45% narrower than by G₀W₀ in our tests."], "caution": "Some of these results are doubtful; see the notes after them.", "values": {"filled_shells": {"C 2p": {"electrons_per_atom": 2.7, "centre_eV": -5.04, "lower_mark_eV": -9.8, "upper_mark_eV": -1.1}, "H 1s": {"electrons_per_atom": 0.7, "centre_eV": -6.2, "lower_mark_eV": -10.3, "upper_mark_eV": -3.2}, "O 2p": {"electrons_per_atom": 4.5, "centre_eV": -3.72, "lower_mark_eV": -8.4, "upper_mark_eV": -1.1}, "N 2p": {"electrons_per_atom": 3.1, "centre_eV": -5.53, "lower_mark_eV": -10.1, "upper_mark_eV": -1.4}, "S 3p": {"electrons_per_atom": 3.7, "centre_eV": -3.93, "lower_mark_eV": -7.9, "upper_mark_eV": -1.4}}, "shares_within_0.3_eV_of_the_valence_band_top_percent": {"C 2p": 68, "O 2p": 24, "N 2p": 4, "S 3p": 2, "the rest": 1}, "shares_within_0.3_eV_of_the_conduction_band_bottom_percent": {"O 2p": 37, "C 2p": 32, "N 2p": 22, "S 3p": 5, "the rest": 3}, "shares_of_the_highest_filled_state_percent": {"C 2p": 67, "O 2p": 22, "N 2p": 8, "S 3p": 1, "the rest": 1}, "shares_of_the_lowest_empty_state_percent": {"O 2p": 38, "C 2p": 31, "N 2p": 20, "S 3p": 7, "the rest": 3}}, "structure": {"cell": {"a": 6.829, "b": 9.736, "c": 11.735, "alpha": 102.75, "beta": 98.2, "gamma": 104.11}, "sites": [["C", "2i", 0.015, 0.23, 0.2095], ["C", "2i", 0.0237, 0.2735, 0.1063], ["C", "2i", 0.1734, 0.4474, 0.6992], ["C", "2i", 0.1925, 0.9474, 0.9665], ["C", "2i", 0.197, 0.4448, 0.819], ["C", "2i", 0.2195, 0.899, 0.3697], ["C", "2i", 0.2731, 0.8872, 0.4846], ["C", "2i", 0.2843, 0.5659, 0.6662], ["C", "2i", 0.302, 0.8279, 0.2803], ["C", "2i", 0.333, 0.5633, 0.9046], ["C", "2i", 0.4226, 0.1922, 0.0258], ["C", "2i", 0.4218, 0.6883, 0.7525], ["C", "2i", 0.4349, 0.7473, 0.309], ["C", "2i", 0.4461, 0.6864, 0.8743], ["C", "2i", 0.48, 0.7402, 0.426], ["H", "2i", 0.1149, 0.3793, 0.102], ["H", "2i", 0.0686, 0.3554, 0.6301], ["H", "2i", 0.1173, 0.9645, 0.3513], ["H", "2i", 0.112, 0.3506, 0.8441], ["H", "2i", 0.215, 0.9412, 0.558], ["H", "2i", 0.2614, 0.8331, 0.1889], ["H", "2i", 0.2668, 0.5644, 0.5726], ["H", "2i", 0.3409, 0.065, 0.1402], ["H", "2i", 0.3551, 0.5659, 0.9984], ["H", "2i", 0.4178, 0.3212, 0.5463], ["H", "2i", 0.4663, 0.8033, 0.6277], ["H", "2i", 0.5029, 0.6913, 0.2419], ["O", "2i", 0.0862, 0.2508, 0.4074], ["O", "2i", 0.2364, 0.434, 0.3418], ["O", "2i", 0.4015, 0.1968, 0.9209], ["O", "2i", 0.4732, 0.1964, 0.2786], ["N", "2i", 0.0937, 0.8274, 0.9934], ["N", "2i", 0.1194, 0.3102, 0.3258], ["N", "2i", 0.32, 0.0652, 0.0519], ["N", "2i", 0.4006, 0.8092, 0.5116], ["S", "2i", 0.148, 0.9458, 0.8168]], "relaxed_in": "r²SCAN+rVV10", "starting_structure": "a measured one from the Crystallography Open Database"}, "ground_state": {"method": "r²SCAN+rVV10", "program": "our DFT code", "energy_above_hull_meV_per_atom": 317, "magnetic_order": "none"}, "notes_on_the_results": {"notes": ["What a shell has below the lowest energy that is counted, as in the 2s bands of N, O and F, is left out, so its count can be short. That limit may run through a band here, so the marks and centres of H 1s and N 2p may depend on it.", "The remaining notes are on the crystal's structure and ground state.", "Its volume ends 5% smaller than in the measured structure from which it began. The calculation leaves out thermal and zero-point expansion."]}, "run_times": {"this_property": ["Our DFT code, r²SCAN+rVV10 single point with density of states (72 atoms, 36 k-points, 270-point k-mesh for the density of states): 2.4 min on 16 vCPUs (AMD EPYC)."]}}